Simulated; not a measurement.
{"formula": "RbCoF3", "space_group": "Pm-3m", "property": "an insulator's onset of absorption, refractive index and limiting solar efficiency", "method": {"name": "an absorption spectrum, starting from the crystal as relaxed in r²SCAN+U (U = 2.3 eV on Co)", "program": "Our DFT code; VASP 6.6.1", "settings": {"gap": "G0W0", "wavelength": 589, "thickness": 500}, "run_in": "r²SCAN+U", "by_quantity": ["optical gap: r²SCAN+U with independent particles and G₀W₀'s gap, where absorption reaches 1 per μm", "band gap: G₀W₀ from r²SCAN; by VASP", "birefringence: r²SCAN+U with independent particles and G₀W₀'s gap, at 589 nm; in size", "birefringence: r²SCAN+U with independent particles and G₀W₀'s gap, at long wavelengths; in size", "electronic permittivity: r²SCAN+U with independent particles and G₀W₀'s gap", "refractive index: r²SCAN+U with independent particles and G₀W₀'s gap, at 589 nm", "refractive index: r²SCAN+U with independent particles and G₀W₀'s gap, at long wavelengths"], "in_general": "Direct transitions are summed as independent particles, usually on r²SCAN's bands, and all are moved by one shift, to the chosen method's least direct gap. Excitons, local fields, phonons and spin–orbit coupling are left out. Abbe numbers are typically a quarter too high, and absorption near the edge is often only half the measured. Our DFT code gives the shifted dielectric function and the gap's transitions, from few k-points, since it interpolates by k·p theory. Our own scripts work out the absorption, indices, Kane energy and a film's limiting efficiency under NREL's ASTM G173 spectrum.", "caveats": ["A shift to G₀W₀'s gap, with no excitons to draw the absorption back down, tends to make the index and its dispersion too low, most where the gap is wide."]}, "notes": ["A shift to G₀W₀'s gap, with no excitons to draw the absorption back down, tends to make the index and its dispersion too low, most where the gap is wide. Our tests of the index and the Abbe number were with HSE06's gap."], "structure": {"cell": {"a": 4.123}, "sites": [["Rb", "1a", 0, 0, 0], ["Co", "1b", 0.5, 0.5, 0.5], ["F", "3c", 0, 0.5, 0.5]], "relaxed_in": "r²SCAN+U (U = 2.3 eV on Co)", "starting_structure": "a calculated one from the Materials Cloud three-dimensional crystals database, as copied in the data set Massive Atomic Diversity"}, "values": {"photon_energy_at_which_absorption_reaches_1_per_μm_in_eV": "6.93 (1.10 eV above the gap)", "height_of_the_onset_of_absorption_above_the_band_gap_in_eV": 1.1, "Kane_energy_of_the_transition_across_the_least_direct_gap_in_eV": 0.0, "spread_of_the_onset_of_absorption_between_polarisations_in_eV": 0.02, "absorption_coefficient_at_589_nm_in_per_μm": 0, "limiting_solar_efficiency_of_a_film_500_nm_thick_in_%": 0, "refractive_index_at_589_nm": 1.53, "refractive_index_at_589_nm_if_that_lies_below_the_direct_gap": 1.53, "long-wave_refractive_index_by_independent_particles": 1.52, "electronic_permittivity_by_independent_particles": 2.31, "birefringence_at_589_nm": 0.001, "birefringence_at_589_nm_if_that_lies_below_the_direct_gap": 0.001, "long-wave_birefringence_by_independent_particles": 0.001, "Abbe_number": 88.4, "band_gap_by_G₀W₀_to_which_the_spectrum_is_moved_in_eV": "5.83 (by VASP)"}, "notes_on_the_results": {"notes": ["Optical spectrum by independent particles, in our DFT code with r²SCAN+U, without excitons, local fields, phonons or spin–orbit coupling. Every transition is moved up by 1.92 eV, which makes the least direct gap the same as in VASP's G₀W₀ from r²SCAN, 5.83 eV. That is also its band gap.", "The transition across r²SCAN+U's least direct gap is forbidden or nearly so: its Kane energy 2|p|²/m is under 0.01 eV. No transition at that point up to 3.0 eV higher has a mean Kane energy of 1 eV.", "Averaged over polarisations, absorption reaches 1 per μm (10⁴ cm⁻¹) at 6.93 eV, which is 1.10 eV above the band gap of 5.83 eV, and 10 per μm at 7.99 eV. At 589 nm (2.10 eV) there is none. Direct absorption that is under 1 per μm, but can still matter in a thick piece, begins at the least direct gap of 5.83 eV.", "The polarisations' onsets lie close together: their spread, from where one reaches 1 per μm to where all do, is 0.02 eV.", "Up to 13 eV, the mean ε₂ has 5 peaks, of which the lowest in energy and the most prominent are 0.15 at 7.1 eV, 2.4 at 8.2 eV, 1.6 at 11.2 eV and 1.2 at 12.4 eV.", "With the ions held, the mean permittivity is 2.31 in the static limit, for a long-wave index of 1.52 and a birefringence of 0.001. At 589 nm the mean refractive index is 1.53, with a birefringence of 0.001. The mean index rises by 0.0060 from 656 to 486 nm, for an Abbe number of 88.4.", "So wide a gap takes little sunlight: a film 500 nm thick would have a limiting efficiency of 0.0%.", "In a magnet one shift for all transitions is crude, and those within an ion's own shell, which colour many such crystals, are missing. Its magnetic order, with its orbitals, has less symmetry than the printed crystal, and so adds to any difference between polarisations. Domains, or warmth, would average that part out."]}, "run_times": {"this_calculation": ["Our DFT code, r²SCAN+U single point with independent-particle optics, 2 runs (10 atoms, 7×7×7 k-mesh, spin-polarised): 23 s (1 k-point for the optics, 28 empty bands) and 7.3 min (41 empty bands) on 4 vCPUs."]}}